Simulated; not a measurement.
{"subject": "Si₃Ge with N on 0.521% of the Si sites (1.9×10²⁰ cm⁻³)", "series": ["Dopants on 0.521% of the Si sites of Si₃Ge (1.9×10²⁰ cm⁻³)", "N on Si in Si₃Ge"], "host": {"name": "Si₃Ge", "space_group": "P-4m2", "conventional_vectors_ang": {"a": [0.0, -3.886, 0.0], "b": [3.886, 0.0, 0.0], "c": [0.0, 0.0, 5.493]}, "about": "Its lattice was relaxed beforehand in our DFT code, with r²SCAN. It's an ordered model of an alloy whose real crystals are usually disordered.", "conduction_edge_at": "M", "valence_edge_at": "Γ"}, "cell": {"about": "One neutral dopant in a periodic cell with the undoped lattice, so the dopants form an ordered array, all of them substitutional, with no pairs, clusters or compensating defects. It doesn't show whether so much can be dissolved, or how much of it would be active in a real sample. In particular, one neutral dopant can't form a negative DX centre by taking another's electron.", "formula": "Ge64Si191N", "nearest_dopants_apart_ang": 19.0, "vectors_ang": [[0.0, 15.542, 10.985], [15.542, 0.0, -10.985], [0.0, 15.542, -10.985]]}, "structure": {"method": "r²SCAN in VASP 6.6.1 (our patched build), on a k-mesh of 2×2×2, shifted off Γ, with our own optimiser. PBEsol first relaxed 12 starts with no symmetry in a cell of 64 atoms: the dopant on each of the 2 distinct sites, and on the best one or two, with its neighbours moved out or in, with a bond broken in either of two ways, and shaken. r²SCAN then relaxed the lowest few there, each with the symmetry that it nearly had, and the best once more with no symmetry and a bond stretched. The lowest, and up to three others that might be lower at this concentration, were then relaxed in this cell. A form with less symmetry is taken only if it's lower by about 0.03 eV. In r²SCAN, a dopant whose valence differs from the replaced atom's began with a moment, and unless one is given lost it, or was lower without it. A hybrid's own relaxation, which wasn't run, might trap a carrier that this leaves free.", "site": "Si 1c, beside 4 Si", "point_group": "m", "keeps_the_site's_symmetry": false, "dopant's_move_ang": 0.61, "bonds_ang": ["Si 1.839", "Si 1.846", "Si 1.846", "Si 3.169"], "moment_bohr_magnetons": 1.0, "the_replaced_atom's_bonds_ang": ["Si 2.362", "Si 2.362", "Si 2.362", "Si 2.362"], "atoms_near_the_dopant_ang": ["N 0.000 0.000 0.000", "Si 1.253 0.000 -1.347", "Si -0.362 -1.593 0.859", "Si -0.362 1.593 0.859", "Si -2.621 0.000 -1.780", "Si 3.375 0.000 -0.299", "Ge 1.450 -1.915 2.401", "Ge 1.450 1.915 2.401", "Ge 1.351 -1.865 -2.955", "Ge 1.351 1.865 -2.955", "Si -0.492 3.708 -0.354", "Si -0.492 -3.708 -0.354", "Ge -2.363 -1.840 2.285", "Ge -2.363 1.840 2.285", "Si 3.407 -1.945 1.029", "Si 3.407 1.945 1.029", "Si 1.464 0.000 3.832"], "other_forms": [{"energy_over_it_eV": 0.38, "site": "Si 1c, beside 4 Si", "point_group": "-42m", "keeps_the_site's_symmetry": true, "dopant's_move_ang": 0.0, "bonds_ang": ["Si 2.036", "Si 2.036", "Si 2.036", "Si 2.036"]}]}, "lattice_strain": {"method": "r²SCAN in VASP 6.6.1 (our patched build): the doped cell's stress, less the undoped cell's and corrected for the plane waves' cutoff and the forces left on its atoms, over the host's stiffness. This is the strain that would free the cell, to first order, averaged over the dopant's orientations. It includes the free carriers' own effect. The bands below are at the undoped lattice, and the gap's further change is the undoped host's under this strain, in r²SCAN.", "known_error": "Against measured lattices, for 17 dopants in Si, Ge, diamond, GaAs, GaSb and two oxides, the median error in the strain over the dopants' density was 0.25 Å³, or 9%, with every sign right, which passed our check. In those oxides, Nb's in SrTiO₃ was 1% too large, and Sn's in In₂O₃ 37% too small. It has no layered host.", "mean_linear_strain_percent": -0.114, "by_axis_percent": {"across c": -0.109, "along c": -0.123}, "linear_strain_over_the_dopants'_density_ang3": -6.04, "gap's_further_change_eV": -0.006}, "bands": {"method": "Each method is a self-consistent run in VASP 6.6.1 (our patched build) on the structure above, with a Gaussian smearing of 0.08 eV and no spin–orbit coupling. Our own script unfolds its orbitals by projecting them on the host's Bloch states. A doped cell's band edge is where most of the weight of the host's edge state has gone, so the dopant's own states may lie in the gap beyond it. Where the dopant splits degenerate states, an edge or valley is the mean of those that fold onto one k-point of the cell. Changes are from the same cell with no dopant, and an edge's own shift is against the mean potential at the cores of the host's atoms beyond the dopant's neighbours. A share on an atom is that of the weight within all the atoms' spheres. Carriers count as free where over half of their orbital (or 35%, if that gives a whole number of them) lies on the host's few states nearest the edge, or nearly all on its nearest dozen, and the edge itself holds some. Two filled orbitals that share one such state evenly count as one. The plane waves reach 430 eV, with the PAW files Ge_GW, N_GW and Si_GW.", "known_error": "Which of a dopant's carriers are bound, and its own levels, weren't checked against measurements, and one dopant in a cell can't be a mixture of charge states. Mo on 6.25% of In₂O₃'s In sites has no free electrons here in HSE06, though measured Mo-doped films have 2 to 5×10²⁰ cm⁻³. In our tests on F in ZnO and Al in Si, a cutoff of 620 eV with finer grids moved the meta-GGAs' change of gap, Fermi level and mass by at most 1%. For Al in 54 atoms of Si, a finer k-mesh moved HSE06's by 3%, 1% and under 1%. The array's shape matters. For 147 dopants in two shapes of cell, scaled to one concentration, r²SCAN's change of gap differed by a median of 0.012 eV (28% of it), and for one in ten by over 0.04 eV, or more than its own size.", "r²SCAN, a meta-GGA": {"k_mesh": "2×2×2, shifted off Γ", "spin": "It was started with a moment, and the array's moments are all parallel. An edge's level is the two spins' mean.", "outcome": "It gives no free carriers.", "moment_bohr_magnetons": {"cell": 1.0, "in_the_dopant's_sphere": 0.05, "in_its_neighbours'": 0.23}, "undoped_gap_eV": 0.553, "gap_change_eV": 0.009, "conduction_edge": {"shift_eV": 0.005, "weight_kept_percent": 99, "on_the_dopant_percent": 0.0, "minority_spin_over_majority_eV": 0.003}, "valence_edge": {"shift_eV": -0.004, "weight_kept_percent": 93, "on_the_dopant_percent": 0.5, "split_in_the_majority_spin_between": [{"shift_eV": -0.022, "weight_percent": 54}, {"shift_eV": 0.037, "weight_percent": 39}], "minority_spin_over_majority_eV": -0.013}, "gap_between_the_cell's_filled_and_empty_bands_at_the_k_points_run_eV": 0.519, "next_valleys": [{"band": "conduction", "at": "0.33 of the way from Γ to Z", "from_the_edge_when_undoped_eV": 0.189, "change_eV": null}]}, "TASK, a meta-GGA made for band gaps": {"k_mesh": "2×2×2, shifted off Γ", "spin": "It was started with a moment, and the array's moments are all parallel. An edge's level is the two spins' mean.", "outcome": "It gives no free carriers.", "moment_bohr_magnetons": {"cell": 1.0, "in_the_dopant's_sphere": 0.05, "in_its_neighbours'": 0.28}, "undoped_gap_eV": 0.756, "gap_change_eV": 0.01, "conduction_edge": {"shift_eV": 0.006, "weight_kept_percent": 99, "on_the_dopant_percent": 0.0, "minority_spin_over_majority_eV": 0.006}, "valence_edge": {"shift_eV": -0.004, "weight_kept_percent": 92, "on_the_dopant_percent": 0.5, "split_in_the_majority_spin_between": [{"shift_eV": -0.025, "weight_percent": 55}, {"shift_eV": 0.044, "weight_percent": 38}], "minority_spin_over_majority_eV": -0.015}, "gap_between_the_cell's_filled_and_empty_bands_at_the_k_points_run_eV": 0.715, "next_valleys": [{"band": "conduction", "at": "0.33 of the way from Γ to Z", "from_the_edge_when_undoped_eV": 0.254, "change_eV": null}], "conduction_band_at_the_level_that_one_electron_for_each_dopant_would_reach": {"slope_over_the_undoped_band's": 0.92, "at_each_pair_of_k_points": [0.93, 0.91, 0.92], "with_only_the_seven_nearest_put_down_to_the_array": 0.91, "with_the_array's_own_slowing": 0.88, "weight_kept_percent": 76, "on_the_dopant_percent": 1.6, "mostly_in_its_shell": "s", "on_the_replaced_atom_when_undoped_percent": 0.2}, "notes": ["The cell's own gap is narrower than that between these edges, since other states lie between them."]}, "LAK, a meta-GGA made for gaps and bonding": {"k_mesh": "2×2×2, shifted off Γ", "spin": "It was started with a moment, and the array's moments are all parallel. An edge's level is the two spins' mean.", "outcome": "It gives no free carriers.", "moment_bohr_magnetons": {"cell": 1.0, "in_the_dopant's_sphere": 0.06, "in_its_neighbours'": 0.26}, "undoped_gap_eV": 0.929, "gap_change_eV": 0.005, "conduction_edge": {"shift_eV": 0.005, "weight_kept_percent": 99, "on_the_dopant_percent": 0.0, "minority_spin_over_majority_eV": 0.003}, "valence_edge": {"shift_eV": 0.0, "weight_kept_percent": 91, "on_the_dopant_percent": 0.5, "split_in_the_majority_spin_between": [{"shift_eV": -0.02, "weight_percent": 57}, {"shift_eV": 0.051, "weight_percent": 35}], "minority_spin_over_majority_eV": -0.013}, "gap_between_the_cell's_filled_and_empty_bands_at_the_k_points_run_eV": 0.881, "next_valleys": [{"band": "conduction", "at": "0.33 of the way from Γ to Z", "from_the_edge_when_undoped_eV": 0.156, "change_eV": null}], "notes": ["The cell's own gap is narrower than that between these edges, since other states lie between them."]}, "no_result": {"HSE06": "It wasn't run in this cell."}, "agreement": "The methods agree on the number of free carriers. At the undoped lattice the gap changes by no more than 0.01 eV in r²SCAN, TASK and LAK."}, "run_times": ["PBEsol relaxation of a doped cell in VASP, 12 runs (64 atoms): 324 to 1,067 s each on 8 vCPUs (AMD EPYC, Intel Xeon).", "r²SCAN relaxation of a doped cell in VASP, 7 runs (64 to 256 atoms): 698 to 12,346 s each on 32 vCPUs (AMD EPYC, Intel Xeon).", "r²SCAN bands of the doped cell in VASP (256 atoms): 21,249 s on 32 vCPUs (Intel Xeon).", "r²SCAN bands of the undoped cell in VASP (256 atoms): 5,956 s on 32 vCPUs (AMD EPYC).", "TASK bands of the doped cell in VASP (256 atoms): 24,337 s on 32 vCPUs (AMD EPYC).", "TASK bands of the undoped cell in VASP (256 atoms): 5,710 s on 32 vCPUs (AMD EPYC).", "LAK bands of the doped cell in VASP (256 atoms): 24,407 s on 32 vCPUs (AMD EPYC).", "LAK bands of the undoped cell in VASP (256 atoms): 7,776 s on 32 vCPUs (Intel Xeon).", "r²SCAN stress of the doped cell in VASP (256 atoms): 24,587 s on 32 vCPUs (AMD EPYC).", "r²SCAN stress of the undoped cell in VASP (256 atoms): 5,042 s on 32 vCPUs (AMD EPYC)."]}